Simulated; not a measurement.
{"molecule": "TeH(vinyl)", "what": "The cross section and rate for the ionisation of hydrido(vinyl)tellurium by electrons, with its polarisability, in the gas", "formula": "C2H4Te", "ligands": {"vinyl": "vinyl"}, "about": "Each species is calculated as one molecule in vacuum, in its lowest form found. Molecules are chosen to fill series, and some have never been made.", "series": ["The ions of MH(vinyl), in the gas", "The ions of Te(vinyl)X, in the gas", "The ions of TeHX, in the gas", "The ions of TeH₂₋ₙ(vinyl)ₙ, in the gas"], "method": {"structure": "The lowest form found of the neutral, a singlet, from starts that the learned potential OrbMol-v2 proposed. It was relaxed in ωB97X-D3(BJ), in PySCF.", "cross_section": "The binary-encounter-Bethe (BEB) model of Kim and Rudd (Phys. Rev. A 50, 3954), a formula with no fitted constant, on the binding and kinetic energies of Hartree–Fock orbitals from PySCF 2.15.1. Those are in def2-TZVP. The level with the largest share (94%) of the orbital that ωB97X-D3(BJ)'s ion lacks is moved to ωB97M-V's vertical ionisation energy, as is any that lies above that, and the others keep Hartree–Fock's energies, which are often too deep. The rates depend strongly on those levels, so they're rougher than the peak. It's the total over all the ions that a collision gives, but leaves out excitation followed by autoionisation. Orbitals of like energies are listed together. Atoms beyond Ne have that basis uncontracted, and SBKJC core potentials, after Huo and Kim (Chem. Phys. Lett. 319, 576). Ionisation from those cores is left out.", "on_G₀W₀'s_levels": "The same sum, on ωB97X-D3(BJ)'s orbitals in that basis, with their binding energies from PySCF's G₀W₀ (density-fitted, by analytic continuation), and with no level moved. Each estimates a band of the photoelectron spectrum, without spin–orbit coupling, though beyond about 20 eV a real band often breaks up into satellites. Levels that DFT puts deeper than 40 eV only keep DFT's energies, and are marked so. A level's make-up is Löwdin's, in the free atoms' orbitals.", "dipole_and_polarisability": "ωB97M-V without its VV10 term, in PySCF, with all electrons in x2c-TZVPPall and diffuse functions. The polarisability is the electronic part alone, from the dipole in small static fields."}, "checks_against_measurements": ["On 13 measured peak cross sections of main-group molecules (etchants, CO2 and halides of Si, Ga, Ge and Sn), BEB on Hartree–Fock's levels is off by a mean of 1.54 Å² (20.6%), and it misses the limits that were set beforehand (20% in values, 50% in their differences, and 85% of those with the right sign). Its mean signed error is -9.8%, and its largest is 3.71 Å². Its differences between related molecules are 38% off, and 10 of the 11 that are clearly not zero have the right sign. On those 13, BEB on G₀W₀'s levels is off by 22.7%, and misses the limits too. On 7 more (alcohols, oxides of nitrogen and C2H2), which are too few to judge, the two are off by 12.5% and 20.6%, or 16.1% and 19.5% with a rough value for SiMe4.", "The rates, and the cross sections away from the peak, aren't checked.", "On 240 measured photoelectron bands up to 20 eV, of 50 small closed-shell molecules with no metal (matched in order), G₀W₀ is off by a mean of 0.24 eV (1.6%) and at most 1.0 eV, which passes the limit of 3% that was set beforehand. On 58 measured first bands of closed shells, many with heavy atoms, G₀W₀ is off by a mean of 0.15 eV (1.3%) and at most 0.5 eV, which passes the limit of 3% that was set beforehand. Radicals' aren't checked.", "On 16 measured polarisabilities (of hydrides, halides, three metallocenes and OsO4), ωB97M-V is off by a mean of 0.31 Å³ (3.6%), which passes the limit of 6% that was set beforehand, as do its trends. It had no case like this one, so this counts as unchecked."], "vertical_ionisation_energy_eV": {"ωB97M-V": 8.31, "PBE0-D3(BJ)": 8.25, "r²SCAN-D4": 8.21, "B2GP-PLYP-D3(BJ)": 8.27, "CCSD(T)": 8.36}, "Hartree–Fock_orbitals_[binding_eV,kinetic_eV,electrons]": [[8.1, 13.9, 2, "moved to the ionisation energy"], [10.8, 21.7, 2], [11.5, 22.1, 2], [13.2, 18.7, 2], [15.8, 30.6, 2], [17.4, 27.6, 2], [20.5, 26.4, 2], [23.1, 19.6, 2], [28.7, 39.5, 2], [306.1, 435.9, 4]], "BEB_cross_section_Å²": {"10 eV": 0.553, "12 eV": 1.37, "15 eV": 2.97, "20 eV": 5.32, "30 eV": 8.34, "50 eV": 10.3, "70 eV": 10.4, "100 eV": 9.68, "200 eV": 7.24, "500 eV": 4.06, "1000 eV": 2.42}, "its_peak": {"eV": 60, "Å²": 10.5}, "BEB_rate_coefficient_for_Maxwellian_electrons_m³_per_s": {"kT = 2 eV": {"value": 7e-16, "with_the_methods'_highest_and_lowest_ionisation_energies": [6.8e-16, 7.4e-16]}, "kT = 3 eV": {"value": 4.2e-15, "with_the_methods'_highest_and_lowest_ionisation_energies": [4.2e-15, 4.4e-15]}, "kT = 5 eV": {"value": 2.1e-14, "with_the_methods'_highest_and_lowest_ionisation_energies": [2.1e-14, 2.2e-14]}, "kT = 10 eV": {"value": 9e-14, "with_the_methods'_highest_and_lowest_ionisation_energies": [9e-14, 9.1e-14]}}, "on_G₀W₀'s_levels": {"G₀W₀_levels_[binding_eV,kinetic_eV,electrons,make-up]": [[8.2, 14.3, 2, "88% Te 5p"], [10.7, 22.3, 2, "49% C 2p, 31% Te 5p"], [11.2, 24.7, 2, "58% C 2p, 26% Te 5p"], [12.6, 18.4, 2, "36% Te 5p, 33% H 1s"], [14.6, 31.8, 2, "60% C 2p, 28% H 1s"], [16.0, 27.1, 2, "62% C 2p, 27% H 1s"], [18.5, 30.0, 2, "31% H 1s, 30% C 2p"], [20.5, 18.0, 2, "51% Te 5s, 20% C 2p"], [24.6, 39.0, 2, "64% C 2s"], [280.1, 435.4, 4, "99% C 1s", "DFT's"]], "BEB_cross_section_Å²": {"10 eV": 0.608, "12 eV": 1.5, "15 eV": 3.21, "20 eV": 5.8, "30 eV": 9.11, "50 eV": 11.2, "70 eV": 11.2, "100 eV": 10.4, "200 eV": 7.75, "500 eV": 4.33, "1000 eV": 2.58}, "its_peak": {"eV": 60, "Å²": 11.3}, "BEB_rate_coefficient_for_Maxwellian_electrons_m³_per_s": {"kT = 2 eV": 7.7e-16, "kT = 3 eV": 4.6e-15, "kT = 5 eV": 2.3e-14, "kT = 10 eV": 9.8e-14}, "agreement": "Its first level, at 8.19 eV, is 2% below ωB97M-V's vertical ionisation energy without its spin–orbit shift. Its peak is 8% above that on Hartree–Fock's levels, and its rate at kT = 3 eV is 9% above theirs."}, "in_ωB97M-V": {"dipole_moment_D": 0.8, "mean_polarisability_Å³": 10.2}, "atoms_in_ωB97X-D3(BJ)_Å": "Te 0.000 0.000 0.000; H -1.621 0.093 0.302; C 0.681 1.511 -2.516; C -0.180 0.661 -1.976; H 0.618 1.774 -3.568; H 1.476 1.973 -1.939; H -0.972 0.212 -2.565", "run_times": ["ωB97X-D3(BJ) relaxations of a neutral species, with its vibrations, and its single points in four functionals and with spin–orbit coupling, and its ions at that structure, its Hartree–Fock orbitals and its dipole in small fields, in PySCF (7 atoms): 210 s on 4 vCPUs (AMD EPYC).", "ωB97X-D3(BJ) single points of a neutral and its cation, with the neutral's Hartree–Fock orbitals and G0W0 levels, in PySCF (7 atoms): 24 s on 4 vCPUs (AMD EPYC)."]}